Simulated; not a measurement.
{"series": "Sharp joins with Ru-terminated RuAl(001)", "what_changes": "the other conductor, and with it the match of the lattices", "about": "These values are gathered from the members' own records, and the series may have further members that aren't given here. A pair of members is compared in the methods that have both. The methods disagree on it if two put it in opposite orders, each by more than any stated margin, and it's otherwise too close to tell if one is within that margin. Signs are counted likewise. A percentage is null where the mean size is within the margin. Agreement between methods doesn't show that they're right.", "quantities": [{"quantity": "the specific resistance at 300 K, in fΩ m²", "methods_and_checks": ["Landauer transmission at zero bias between perfect leads, by plane-wave DFT, with every method on one structure. The value is 1/G − (1/G₁ + 1/G₂)/2, where G₁ and G₂ are the ballistic conductances of the two leads alone. This method missed its lab check. On sharp joins of 27 pairs of elemental metals, the main method differed from the resistances measured in cold, mostly sputtered multilayers by a factor of 1.8 on average, with 16 too high, and several off by over threefold. A magnet counted by a quarter of the sum of its two spins' resistances. Without the 4 pairs that mix most in those samples the mean factor was 1.6. Where two pairs' measurements differ by over 75%, it ordered them rightly 83% of the time. Through a layer of h-BN it was many orders of magnitude under the one measurement, whose transferred sheet may not have been in clean contact. We found no usable measurement for a conducting liner, a residue or a compound's join."], "members": [{"member": "Cu(001)", "note": "13:10 cells of Cu:RuAl, with their closest rows 15° apart and strains of up to 1.7%. The given form has 4 atoms added to the lower Cu's perfect face and 10 atoms added to the upper RuAl's perfect face. That takes diffusion, so a real interface needn't reach it. The upper RuAl is Ru-terminated as cut and when bare, but here its first layer is 5 Al + 5 Ru. r²SCAN's resistance is with spin, and with moments of up to 0.6 μB at or near the join. Without spin the same structure has 1.75 fΩ m² (1% more). PBEsol and LDA lost those moments, which may be an artefact of r²SCAN, so the value without spin is the one to compare across methods. In PBEsol and LDA: some or all of the moments that the run started with faded. The largest moment between the leads is 0.6 μB in r²SCAN, 0.0 μB in PBEsol and 0.0 μB in LDA. Other forms, in r²SCAN: 1.78 (0.01 J/m² higher).", "r²SCAN": 1.73, "PBEsol": 1.69, "LDA": 1.67}, {"member": "Mo(001)", "note": "2:2 cells of Mo:RuAl, with their closest rows 0° apart and strains of up to 2.8%.", "r²SCAN": 3.75, "PBEsol": 3.48, "LAK": 4.16}], "agreement": {"margin": 0.02, "all methods": {"on_each_member's_sign": {"agree": 2, "disagree": 0}, "on_each_pair's_order": {"agree": 1, "disagree": 0}}, "PBEsol against r²SCAN": {"on_each_member's_sign": {"agree": 2, "disagree": 0}, "on_each_pair's_order": {"agree": 1, "disagree": 0}, "mean_difference": -0.155, "mean_absolute_difference_as_percent_of_the_mean_size": 5.7, "mean_absolute_difference_in_changes_between_members_as_percent_of_their_mean_size": 11.4}}}, {"quantity": "the work of adhesion (the least, where several interfaces were parted), in J/m²", "methods_and_checks": ["Plane-wave DFT, at 0 K, with the other methods as single points. Works of adhesion missed our lab check, on 12 similar pairs, nearly all with Cu. Clean cells at 0 K differed from the measurements, most of which were made hot, by 99% of their size on average (10 too high)."], "members": [{"member": "Cu(001)", "note": "13:10 cells of Cu:RuAl, with their closest rows 15° apart and strains of up to 1.7%. The given form has 4 atoms added to the lower Cu's perfect face and 10 atoms added to the upper RuAl's perfect face. That takes diffusion, so a real interface needn't reach it. The upper RuAl is Ru-terminated as cut and when bare, but here its first layer is 5 Al + 5 Ru.", "r²SCAN": 3.7, "PBEsol": 4.2, "RPBE": 2.96}, {"member": "Mo(001)", "note": "2:2 cells of Mo:RuAl, with their closest rows 0° apart and strains of up to 2.8%.", "r²SCAN": 7.13, "PBEsol": 7.53, "RPBE": 6.2}], "agreement": {"margin": 0.05, "all methods": {"on_each_member's_sign": {"agree": 2, "disagree": 0}, "on_each_pair's_order": {"agree": 1, "disagree": 0}}, "PBEsol against r²SCAN": {"on_each_member's_sign": {"agree": 2, "disagree": 0}, "on_each_pair's_order": {"agree": 1, "disagree": 0}, "mean_difference": 0.45, "mean_absolute_difference_as_percent_of_the_mean_size": 8.3, "mean_absolute_difference_in_changes_between_members_as_percent_of_their_mean_size": 2.9}, "RPBE against r²SCAN": {"on_each_member's_sign": {"agree": 2, "disagree": 0}, "on_each_pair's_order": {"agree": 1, "disagree": 0}, "mean_difference": -0.835, "mean_absolute_difference_as_percent_of_the_mean_size": 15.4, "mean_absolute_difference_in_changes_between_members_as_percent_of_their_mean_size": 5.5}}}]}